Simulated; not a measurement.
{"fragment": "SiCl4", "formula": "SiCl4", "covered_by": "Cl*, 10 in the cell, or 8.7 a nm²", "face": "NiSi₂(111)", "about": "Part of a network of reactions for the thermal atomic layer deposition of NiSi2 on itself. The slab was cut from the crystal at rev-vdW-DF2's lattice (a = 5.437 Å), and is 10.9 Å thick, with its lowest 50% of atoms held and Si outermost. In rev-vdW-DF2 it had the lowest surface energy of 18 endings of 9 low-index faces that aren't polar, each in its smallest cell, at chemical potentials midway between those of the film's equilibria with its two neighbouring solids. In rev-vdW-DF2's tests of this slab with Cl, CO and an adatom, a finer k-mesh than the energies' moved an energy of adsorption by up to 0.02 eV (2.5%), a wider cell (where the site was the same) by 0.009 eV (1.1%), and more held layers by 0.01 eV (1.2%), where the percentages are of those energies' mean size.", "method": "Plane-wave PAW DFT in our DFT code. rev-vdW-DF2 made the structures and vibrations, from starts that learned potentials proposed, and r²SCAN+rVV10, optB88-vdW and RPBE are single points on those structures. optB88-vdW is close kin to rev-vdW-DF2, so their agreement shows little. RPBE has no dispersion, so it binds large fragments too weakly, to the slab and to each other. A star marks what is adsorbed. Energies are electronic, with no zero-point energy unless they say so. PET-MAD ran with D3 dispersion. The slab is Ni36Si72, with its lowest 54 atoms held, in a cell of 1.15 nm² by 32.5 Å, with a dipole correction. Its k-mesh is 2×2 shifted for structures and 3×3 shifted for energies, which are extrapolated from a Gaussian smearing of 0.2 eV. Each energy had a search for lower electronic states. rev-vdW-DF2's also tested for a magnet, and the other methods have spin only where it found one. In a bond or a structure the slab's atoms are marked (s) and the layer's (l), and z is from the slab's highest atom under the layer alone. Atoms count as bonded within 1.22 times the sum of their covalent radii plus 0.1 Å, and hollows of different stacking aren't told apart. Wavenumbers are with the slab held still, so by the reduced mass the stretch of a bond to one of its atoms is too low, by up to about half where that atom is much the lighter. The layer is held still too, so the stretch of a heavy atom's bond to one of its light atoms can be several times too low. The layer's copies are spectators, and whatever the equation names is added to them. Every structure has that same count, which stay whole on the slab but are arranged anew, and its energy is taken against the layer alone, as its own search arranged it, which needn't be the lowest way. What is added can squeeze the spectators into the rest of a small cell, which can cost more than on a wide face at this coverage. Only a metal atom that is added, bare or in a complex, may bond to spectators, and not if one of its ligands is their like. Any other bond to one counts as another species, and so as another step. Whether such a layer would form, or last at a process's temperature, isn't tested here.", "the_layer_alone_in_rev-vdW-DF2": {"copies_by_their_bonds": {"Cl to 1 Si": 9, "Cl to 1 Ni and 1 Si": 1}, "it_rebuilds_the_face": "It moves atoms of the slab by up to about 1.0 Å."}, "known_errors": ["Against 9 binding energies of H, O and small molecules on Ru, Rh and Ir, derived from measurements, the mean absolute error was 0.33 eV (29% of the mean size) in rev-vdW-DF2, 0.49 (43%) in r²SCAN+rVV10, 0.33 (29%) in optB88-vdW and 0.29 (25%) in RPBE. In rev-vdW-DF2, all of them were too strong. RPBE's error is mostly that of NH₃ and two alkanes, which it binds too weakly or not at all. In rev-vdW-DF2, 7 differences between them of over 0.2 eV (0.61 on average) were 25% off, and 100% had the right sign. So rev-vdW-DF2 missed our pass mark (0.2 eV and 25%, with differences under 50% off and 85% right in sign). Trends between faces are barely tested. No measured case had a halogen, a precursor or a large ligand, or was on Mo or a compound.", "That check is of clean faces. Among spectators only two values were checked, water's binding among O on Ru and CO's barrier to burning among O on Rh (with 0.44 of a layer, against the measured 0.5), and the mean absolute error was 0.18 eV (20% of the mean size) in rev-vdW-DF2, 0.33 (37%) in r²SCAN+rVV10, 0.18 (21%) in optB88-vdW and 0.27 (30%) in RPBE. These are too few for a pass.", "A lower arrangement may exist. A fragment that is no step's reactant has seldom had such a start.", "Of 161 random states and tops on covered faces, a search twice as long from another seed found one lower by over 0.1 eV for 29 (18%), by 1.12 eV at most, and only a higher one for 25. It found one for 1 of the 2 that had none.", "In 14 random cases with no spin in the narrower cells, VASP's r²SCAN+rVV10 gave the saddles' heights over their two ends within 0.008 eV of this program's on average (1.0% of their mean size), and 0.04 eV at worst."], "search": "The learned potential PET-MAD relaxed 112 starts, and then 64 changes to the lowest. The starts brought the free molecule down onto the layer or into a hole in it, or took its poses from the clean face, so a lower form may lie behind a barrier. Another learned potential relaxed the lowest again. DFT relaxed 5 of the proposed structures.", "reaction": "SiCl4(g) → SiCl4*", "its_energy_eV": {"covered": {"rev-vdW-DF2": -0.34, "r²SCAN+rVV10": -0.37, "optB88-vdW": -0.48, "RPBE": 0.2, "range": "0.68 eV, 196% of their mean size (0.14 eV without RPBE)", "signs": "differ, but only by RPBE's"}, "clean": {"rev-vdW-DF2": -0.4, "r²SCAN+rVV10": -0.42, "optB88-vdW": -0.52, "RPBE": 0.23}}, "rise_from_the_clean_face_eV": {"rev-vdW-DF2": 0.07, "r²SCAN+rVV10": 0.05, "optB88-vdW": 0.03, "RPBE": -0.03, "range": "0.10 eV, of values near zero (0.04 eV without RPBE)", "signs": "too near zero to tell"}, "in_rev-vdW-DF2": {"bonded": "it lies clear of the slab", "bonded_on_the_clean_face": "no bond to the slab", "bonds_to_the_slab_Å": "none, and the nearest contact is 4.99 Å", "own_bonds_Å": {"Cl1–Si2": 2.04, "Si2–Cl3": 2.04, "Si2–Cl4": 2.04, "Si2–Cl5": 2.04}, "bader_charge_e": 0.01, "bader_charges_e": {"Cl1": -0.71, "Si2": 2.87, "Cl3": -0.72, "Cl4": -0.71, "Cl5": -0.71}, "work_function_eV": {"the_layer_alone": 5.73, "with_it": 5.72}, "wavenumbers_cm-1": "16 17 25 29 33 34 140 140 207 208 208 396 583 584 595", "to_the_nearest_spectators_Å": ["Cl1–Cl(l) 3.68", "Cl4–Cl(l) 3.68", "Cl4–Cl(l) 3.74"], "structure_Å": "Cl1 0.00 0.00 4.27; Si2 1.66 -0.93 4.99; Cl3 1.66 -0.86 7.03; Cl4 3.32 0.00 4.28; Cl5 1.66 -2.88 4.39; Cl(l) -0.43 -2.25 1.39; Cl(l) 3.76 -2.24 1.40; Cl(l) 5.48 1.23 1.48"}, "doubts": ["Some of these results are doubtful; see the notes after them."], "notes_on_the_results": {"doubts": ["SiCl4*, with the layer, moves an atom of the slab by about 1.03 Å, so it doesn't simply lie on the face as that was cut."]}, "run_times": ["a search for a fragment's layers with the learned potential PET-MAD (126 atoms): 3,204 s on 16 vCPUs (AMD EPYC).", "anneals by molecular dynamics, and relaxations with a learned potential, and not DFT (118 atoms): 46 s on one shared H100.", "relaxations with a learned potential, and not DFT, 2 runs (118 to 123 atoms): 1 to 2 s each on one shared H100.", "rev-vdW-DF2 relaxation of a slab in our DFT code, 7 runs (118 to 123 atoms): 81 to 632 s each on 16 vCPUs (AMD EPYC, Intel Xeon).", "rev-vdW-DF2 single point on a slab in our DFT code, with a search for lower electronic states, 4 runs (118 to 123 atoms): 31 to 1,205 s each on 16 vCPUs (AMD EPYC, Intel Xeon).", "a search for a fragment's poses with the learned potential PET-MAD (113 atoms): 900 s on 16 vCPUs (AMD EPYC).", "a search for a fragment's poses among spectators with the learned potential PET-MAD (123 atoms): 1,004 s on 16 vCPUs (Intel Xeon).", "r²SCAN+rVV10 single point on a slab in our DFT code, with a search for lower electronic states, 2 runs (118 to 123 atoms): 223 to 391 s each on 16 vCPUs (AMD EPYC, Intel Xeon).", "optB88-vdW single point on a slab in our DFT code, with a search for lower electronic states, 2 runs (118 to 123 atoms): 60 to 76 s each on 16 vCPUs (AMD EPYC, Intel Xeon).", "RPBE single point on a slab in our DFT code, with a search for lower electronic states, 2 runs (118 to 123 atoms): 158 to 171 s each on 16 vCPUs (Intel Xeon).", "rev-vdW-DF2 force constants of an adsorbate by finite differences in our DFT code (123 atoms): 799 s on 16 vCPUs (AMD EPYC)."]}